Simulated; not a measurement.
{"formula": "Cs3RuOF5", "space_group": "I4mm", "property": "Mössbauer parameters", "of": {"nucleus": "99Ru"}, "method": {"name": "r²SCAN", "program": "dft", "known_error": "In our tests its isomer shifts missed 11 measured ones by 0.06 mm/s on average, of a range of 1.9."}, "notes": ["The parameters are for atoms at rest. Velocities are for the γ ray of 89.4 keV. The coupling is eQVzz, for the excited level's tabulated quadrupole moment Q of +231 mb (Stone, IAEA, INDC(NDS)-0833, 2021).", "The hyperfine field rests on the calculated magnetic order, leaves out its orbital and dipolar parts, which can be as large, and isn't given as a value. In our tests on two oxides, with parallel spins, it was 0.9 and 2.9 times the measured one.", "The isomer shift is against Ru metal, from the density at the nucleus by a straight line that is fitted to the measured shifts of 11 sites. Four of those are complex ions, which we calculated in salts of our own choice. We haven't compared this nucleus's calculated couplings with measured ones.", "The gradients are those of the magnetic state, whose order, uneven filling of the orbitals or slight distortion can give a site a gradient or an asymmetry that the structure's symmetry forbids.", "The gradient at Ru depends on how its open d shell is filled, which spin–orbit coupling, left out here, can change. In our tests on four salts of Fe with nearly degenerate d orbitals, the splittings were mostly 1.6 to 3 times too large.", "The remaining notes are on the crystal's structure and ground state.", "r²SCAN can choose the wrong magnetic order, or give one to a crystal that really has none."], "caution": "The crystal's structure or ground state is in some doubt; see the notes after the results.", "structure": {"cell": {"a": 6.755, "c": 9.461}, "sites": [["Cs", "2a", 0, 0, 0], ["Cs", "4b", 0, 0.5, 0.2482], ["Ru", "2a", 0, 0, 0.4879], ["O", "2a", 0, 0, 0.3006], ["F", "2a", 0, 0, 0.7042], ["F", "8c", 0.2089, 0.2089, 0.4999]], "relaxed_in": "r²SCAN", "starting_structure": "a calculated one from the Open Quantum Materials Database"}, "values": {"sites": {"Ru": {"isomer_shift_mm_per_s": -0.44, "quadrupole_coupling_mm_per_s": 0.5, "Vzz_1e21_V_per_m2": 6.41, "asymmetry": 0.0, "Vzz_axis": "along c (towards a neighbouring O)", "contact_hyperfine_field_T": null}}}, "ground_state": {"method": "r²SCAN", "program": "dft", "energy_above_hull_meV_per_atom": 22, "magnetic_order": "antiferromagnetic"}, "notes_on_the_results": {"notes": ["At Ru the calculation gives a contact hyperfine field of size 34.4 T.", "By Löwdin's projections, Ru's d orbitals hold 6.10 electrons, and dxy + dx²−y² − (dxz + dyz)/2 − dz² is +0.44, with z along the axis of Vzz. These counts move charge from anions to cations, so they compare only between sites with like neighbours, and to about 0.03 electron. A positive imbalance makes Vzz more positive, but uneven p orbitals, which aren't counted, often outweigh it.", "The remaining notes are on the crystal's structure and ground state.", "Without a U, the gap in r²SCAN of a compound with moments on an open d shell can be several times too narrow.", "The ground state leaves out spin–orbit coupling, which is strong on Ru, and can change or remove the moments, and with them the order and any gap."]}, "run_times": {"this_property": ["r²SCAN single point with electric field gradients (20 atoms, 96 k-points, spin-polarised): 55 s on 16 vCPUs (Intel Xeon).", "r²SCAN single point (20 atoms, 96 k-points, spin-polarised): 62 s on 16 vCPUs (Intel Xeon).", "Together these used 31 vCPU-minutes."]}}